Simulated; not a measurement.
{"formula": "FrTl3Cl8", "space_group": "P-3m1", "property": "spin–orbit splittings at the band edges", "method": {"name": "r²SCAN with spin–orbit coupling", "program": "dft", "known_error": "In our tests on 11 semiconductors with no atom heavier than tellurium, r²SCAN's split-off energies were typically 5% under the measured ones (in Carrier and Wei, arXiv:cond-mat/0403409), while its gaps are usually too narrow, and its spin splittings have had only one test against measurement (Sakano et al., arXiv:1205.3005)."}, "notes": ["The bands, and so the gap, were made self-consistent with spin–orbit coupling, with no atom moved.", "The crystal has an inversion, which with time reversal keeps every level twofold, so no band's spins are split.", "The remaining notes are on the crystal's structure and ground state.", "Nearly all the compounds of Fr from which the hull is built are copies of like elements' compounds, so a missing competing phase is likelier than usual.", "The gap of a halide in r²SCAN+rVV10 is typically 25 to 35% too narrow, by our tests."], "structure": {"cell": {"a": 7.572, "c": 10.441}, "sites": [["Fr", "1a", 0, 0, 0], ["Tl", "1b", 0, 0, 0.5], ["Tl", "2d", "1/3", "2/3", 0.1925], ["Cl", "2d", "1/3", "2/3", 0.9597], ["Cl", "6i", 0.1592, 0.8408, 0.2776]], "relaxed_in": "r²SCAN+rVV10", "starting_structure": "a guess, made by putting other elements into another crystal's structure, with its cell estimated from like compounds, by learned potentials and a fit to DFT's volumes"}, "values": {"r²SCAN_gap_without_the_coupling_eV": 2.36, "r²SCAN_gap_with_the_coupling_eV": 2.35, "valence_top_at": "K", "conduction_bottom_at": "A", "valence_spin_splitting_meV": 0, "valence_spin_splitting_coefficient_α_eV_Å": 0, "conduction_spin_splitting_meV": 0, "conduction_spin_splitting_coefficient_α_eV_Å": 0}, "ground_state": {"method": "r²SCAN+rVV10", "program": "dft", "energy_above_hull_meV_per_atom": 108, "magnetic_order": "none"}, "notes_on_the_results": {"notes": ["Without the coupling, neither edge is a threefold level that lies clear of the other bands, so no split-off energy is given."]}, "run_times": {"this_property": ["r²SCAN single point, 2 runs (12 atoms): 15 s (18 k-points) and 36 s (100 k-points) on 4 vCPUs (Intel Xeon).", "r²SCAN single point with band energies, 2 runs (12 atoms, 18 k-points): 22 s (bands at 8 k-points) and 35 s (bands at 25 k-points) on 4 vCPUs (Intel Xeon).", "r²SCAN+SOC single point with band energies (12 atoms, 18 k-points, with a search for the band edges over many further k-points): 2.2 min on 16 vCPUs (AMD EPYC).", "Together these used 43 vCPU-minutes."]}}